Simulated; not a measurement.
{"series": "SiF* → F* + Si* on tetragonal WSi₂(112)", "what_changes": "the layer that covers the face", "about": "These values are gathered from the members' own records, and the series may have further members that aren't given here. A pair of members is compared in the methods that have both. The methods disagree on it if two put it in opposite orders, each by more than any stated margin, and it's otherwise too close to tell if one is within that margin. Signs are counted likewise. A percentage is null where the mean size is within the margin. Agreement between methods doesn't show that they're right.", "quantities": [{"quantity": "the top above the reactants, in eV", "methods_and_checks": ["Plane-wave PAW DFT. rev-vdW-DF2 made the structures and vibrations, from starts that learned potentials proposed, and r²SCAN+rVV10, optB88-vdW and RPBE are single points on those structures. optB88-vdW is close kin to rev-vdW-DF2, so their agreement shows little. RPBE has no dispersion, so it binds large fragments too weakly, to the slab and to each other. A star marks what is adsorbed. Energies are electronic, with no zero-point energy unless they say so. PET-MAD ran with D3 dispersion. A covered cell keeps its whole layer, and no barrier to getting through that is counted. Against 15 barriers of small molecules on Ru, Rh, Ir and NiAl, derived from measurements (three are those of functionals that match molecular beams, one of them RPBE), the mean absolute error was 0.41 eV (46% of the mean size) in rev-vdW-DF2, 0.50 (55%) in r²SCAN+rVV10, 0.35 (39%) in optB88-vdW and 0.16 (18%) in RPBE. On average rev-vdW-DF2 put the 7 from the gas 0.56 eV (77%) too low, the 5 splittings on the surface 0.29 eV (31%) too low and the 3 recombinations 0.28 eV (22%) too high. In rev-vdW-DF2, 29 differences between them of over 0.2 eV (0.87 on average) were 58% off, and 86% had the right sign. So rev-vdW-DF2 missed our pass mark (0.2 eV and 25%, with differences under 50% off and 85% right in sign). RPBE met it. Trends between faces are barely tested. No measured case had a halogen, a precursor or a large ligand, or was on Mo or a silicide. That check is of clean faces. Among spectators only two values were checked, water's binding among O on Ru and CO's barrier to burning among O on Rh (with 0.44 of a layer, against the measured 0.5), and the mean absolute error was 0.18 eV (20% of the mean size) in rev-vdW-DF2, 0.33 (37%) in r²SCAN+rVV10, 0.18 (21%) in optB88-vdW and 0.27 (30%) in RPBE. These are too few for a pass."], "members": [{"member": "none", "rev-vdW-DF2": 0.69, "r²SCAN+rVV10": 0.96, "optB88-vdW": 0.68, "RPBE": 0.73}, {"member": "Cl*, 6 in the cell, or 4.8 a nm²", "note": "Its own record lists doubts.", "rev-vdW-DF2": 1.41, "r²SCAN+rVV10": 1.69, "optB88-vdW": 1.39, "RPBE": 1.57}, {"member": "O*, 15 in the cell, or 12.1 a nm²", "note": "Its own record lists doubts. ", "rev-vdW-DF2": 0.51, "r²SCAN+rVV10": 0.62, "optB88-vdW": 0.48, "RPBE": 0.59}, {"member": "Si*, 21 in the cell, or 16.9 a nm²", "note": "Its own record lists doubts.", "rev-vdW-DF2": 1.45, "r²SCAN+rVV10": 1.72, "optB88-vdW": 1.47, "RPBE": 1.52}], "agreement": {"margin": 0.05, "all methods but RPBE": {"on_each_member's_sign": {"agree": 4, "disagree": 0}, "on_each_pair's_order": {"agree": 5, "disagree": 0, "too_close_to_tell": 1}}, "all methods": {"on_each_member's_sign": {"agree": 4, "disagree": 0}, "on_each_pair's_order": {"agree": 5, "disagree": 0, "too_close_to_tell": 1}}, "r²SCAN+rVV10 against rev-vdW-DF2": {"on_each_member's_sign": {"agree": 4, "disagree": 0}, "on_each_pair's_order": {"agree": 5, "disagree": 0, "too_close_to_tell": 1}, "mean_difference": 0.233, "mean_absolute_difference_as_percent_of_the_mean_size": 22.9, "mean_absolute_difference_in_changes_between_members_as_percent_of_their_mean_size": 14.4}, "optB88-vdW against rev-vdW-DF2": {"on_each_member's_sign": {"agree": 4, "disagree": 0}, "on_each_pair's_order": {"agree": 5, "disagree": 0, "too_close_to_tell": 1}, "mean_difference": -0.01, "mean_absolute_difference_as_percent_of_the_mean_size": 2.0, "mean_absolute_difference_in_changes_between_members_as_percent_of_their_mean_size": 4.5}, "RPBE against rev-vdW-DF2": {"on_each_member's_sign": {"agree": 4, "disagree": 0}, "on_each_pair's_order": {"agree": 5, "disagree": 0, "too_close_to_tell": 1}, "mean_difference": 0.0875, "mean_absolute_difference_as_percent_of_the_mean_size": 8.6, "mean_absolute_difference_in_changes_between_members_as_percent_of_their_mean_size": 10.5}}}]}